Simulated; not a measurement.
{"formula": "Ag5MgSbO6", "space_group": "P-31c", "property": "dielectric response", "method": {"name": "r²SCAN perturbation theory, at 0 K", "program": "dft", "known_error": "In our tests against measurements, in r²SCAN, electronic permittivities over 5, in transition metals' compounds, were typically 16% too high (12 crystals), and static ones under 20 in those compounds were 13% off (10, mostly measured at room temperature)."}, "notes": ["In our tests on crystals that have gaps under 1.5 eV and no Pb or Bi, the electronic permittivity was up to 40% off.", "The indices and the reflectance, at normal incidence, hold well below the gap and above the vibrations, and the polarisability is by Clausius and Mossotti's relation. A single permittivity is a mean over directions, and the single index and the reflectance follow from the mean electronic permittivity. The principal indices are listed lowest first, and the birefringence is their spread.", "Tensors have x along a and y in the plane of a and b, and a Born tensor is that of the atom at its site's listed position, with a row for each direction of the field. An element's sites are numbered in the structure's order.", "The listed frequencies are harmonic, at Γ and transverse, with each degenerate set given once. Stability away from Γ wasn't calculated.", "The values leave out spin–orbit coupling.", "The remaining notes are on the crystal's structure and ground state.", "r²SCAN puts Cu's and Ag's filled d levels too high, so such a compound's gap is typically 0.8 to 1.5 eV too narrow, and can close."], "caution": "Some of these results are doubtful; see the notes after them.", "values": {"static_permittivity": 12.0, "electronic_permittivity": 6.65, "ionic_permittivity": 5.34, "refractive_index": 2.58, "principal_refractive_indices": [2.569, 2.583, 2.583], "birefringence": 0.015, "reflectance_below_the_gap": 0.195, "electronic_polarisability_Å3_per_formula_unit": 27.0, "static_permittivity_tensor": [[11.3, 0, 0], [0, 11.3, 0], [0, 0, 13.4]], "electronic_permittivity_tensor": [[6.67, 0, 0], [0, 6.67, 0], [0, 0, 6.6]], "born_charges_e": [{"site": "Ag1", "mean": 1.28, "tensor": [[1.51, -0.1, 0], [0.1, 1.51, 0], [0, 0, 0.81]]}, {"site": "Ag2", "mean": 1.01, "tensor": [[0.46, 0.02, -0.18], [0, 0.91, 0.31], [-0.44, 0.08, 1.65]]}, {"site": "Mg", "mean": 2.34, "tensor": [[2.33, 0, 0], [0, 2.33, 0], [0, 0, 2.37]]}, {"site": "Sb", "mean": 5.02, "tensor": [[4.34, 0, 0], [0, 4.34, 0], [0, 0, 6.37]]}, {"site": "O", "mean": -2.16, "tensor": [[-1.96, -0.31, -0.13], [-0.39, -1.96, -0.24], [-0.23, -0.5, -2.55]]}], "infrared_active_frequencies_cm-1": [41, 49, 51, 77, 86, 112, 120, 128, 140, 149, 179, 221, 286, 314, 324, 343, 371, 420, 456, 457, 499, 549, 606], "permittivity_that_each_adds": [0.95, 0.02, 0.02, 0.15, 0.0, 0.05, 0.05, 0.15, 0.0, 0.47, 0.0, 0.01, 0.0, 0.01, 0.14, 0.1, 1.2, 0.69, 0.69, 0.04, 0.01, 0.49, 0.1], "other_optical_frequencies_cm-1": [35, 43, 51, 90, 93, 95, 131, 152, 187, 196, 248, 286, 314, 326, 352, 354, 375, 378, 437, 463, 469, 491, 511, 581, 619, 635, 654], "highest_polar_longitudinal_frequency_cm-1": 637}, "structure": {"cell": {"a": 5.649, "c": 12.541}, "sites": [["Ag", "4e", 0, 0, 0.1146], ["Ag", "6g", 0.5, 0, 0], ["Mg", "2c", "1/3", "2/3", 0.25], ["Sb", "2d", "2/3", "1/3", 0.25], ["O", "12i", 0.0147, 0.3981, 0.6615]], "relaxed_in": "r²SCAN", "starting_structure": "a guess, made by putting other elements into another crystal's structure, and relaxing or resizing it with learned potentials"}, "ground_state": {"method": "r²SCAN", "program": "dft", "energy_above_hull_meV_per_atom": 0, "magnetic_order": "none"}, "notes_on_the_results": {"notes": ["The k-mesh may be coarse for the vibrations. It wasn't refined further, since a small error in their forces would change the static permittivity by under 4%.", "The least direct gap is only 0.36 eV in r²SCAN, whose gaps are usually too narrow, so the electronic permittivity and the figures that grow with it may be too large. In our tests r²SCAN's ε∞ was 7% above measurement in GaAs, but 29% in Cu₂O, whose band edge has d states.", "Of the 5.34 that the ions add to the mean permittivity, 1.20 comes from the vibration at 371 cm⁻¹ (kinetic energy 76% O and 14% Mg), 0.95 from that at 41 cm⁻¹ (89% Ag) and 0.69 from that at 420 cm⁻¹ (78% O and 11% Sb). The polar vibrations' mean frequency, weighted by what each adds and taken over inverse squares, is 90 cm⁻¹.", "The lowest optical vibration's kinetic energy is 46% Ag, 28% Sb and 21% O, and the highest one's 97% O.", "The structure's symmetry forbids piezoelectricity.", "The remaining notes are on the crystal's structure and ground state.", "The ground state's band edges weren't searched for again with spin–orbit coupling, so its gap with that may be too wide."]}, "run_times": {"this_property": ["r²SCAN DFPT Γ-point phonons, permittivity and Born charges with their ground state (26 atoms, 147 k-points, further k-points of its own for the field's response): 7.3 min on 16 vCPUs (Intel Xeon)."]}}